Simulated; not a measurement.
{"what": "Modifying a surface, as before an etch: added HCl, on bare rutile SnO₂(110)", "coverage": "3 HCl molecules in the cell, which is 2.3 per nm², or 1/2 for each (1×1) cell of the unreconstructed face", "series": "The coverage changes, through 1, 2, 3, 4, 6 and 9 in the cell.", "method": "Plane-wave PAW DFT in our DFT code, with a smooth cutoff centred on 570 eV, a Γ-centred 2×2 mesh, a dipole correction, and Gaussian smearing of 0.02 eV, extrapolated to zero. Slabs and gases were relaxed in r²SCAN+rVV10. RPBE, rev-vdW-DF2 and HSE06 are single points on the r²SCAN+rVV10 structures and lattice, and of those only rev-vdW-DF2 has dispersion. The cell keeps the untreated lattice, so a modified layer can be strained. Energies have no zero-point, thermal or spin–orbit terms, and none is a barrier. Each slab's energy had a search for lower electronic states, spin-polarised ones included (a lighter one in HSE06). Each gas is the lowest of a few shapes, in each functional's own lowest spin, which needn't be the measured ground state.", "starting_surface": "Sn₄₈O₉₆, over 128.8 Å². The slab was cut from the bulk crystal, with 4 trilayers, of which the lowest 2 are held. Its back is bare and relaxed. Binding on this face changes with the number of layers. On the bare slab, split water is bound about 0.1 eV (6%) more weakly than with five or six.", "search": "Basin hopping with short anneals, on the learned potentials PET-MAD-XS and PET-MAD-S (1.6), which have no spin, tried 7,340 structures, with the added atoms on the surface, in its bonds and beneath it. The lowest structures with other added elements were also tried here, first on a learned potential. The surface's own atoms could move, but none was added or lost. A structure didn't count if a molecule had come off (but for a hydride that hydrogen bonds hold), if two like added atoms had bonded, if one lay among the held atoms, or if it stood over 6 Å above the starting top. DFT calculated 16 of them and relaxed 6, with PET-MAD-S choosing the optimiser's steps. The lowest in this cell needn't be the real surface's form, nor one that it can reach.", "known_errors": "This surface's values haven't been checked against measurements. On elemental metals, r²SCAN+rVV10 overbound 14 measured adatoms by a mean 12% of their bonds (0.41 eV), and RPBE erred by 5%. Against nine measured enthalpies of reactions among main-group gases, the bare electronic energies were off by a mean 2% (0.16 eV) in r²SCAN+rVV10, 8% in RPBE, 5% in rev-vdW-DF2 and 2% in HSE06. Against four of tungsten's fluorides, which also lack spin–orbit coupling, r²SCAN+rVV10 overbound by a mean 7% (0.9 eV). Removal energies haven't been checked against measurements, and aren't etch rates. They can jump by several eV between coverages, with how well the hole heals. Of about 1,600 whose remaining atoms another calculation also reached, a fifth were over 10% lower with the rest in its lowest known form. RPBE's removal energies can be far below the others'. In one test each on Si, TiN and HfO₂, relaxing the slabs in RPBE at its own volume raised them by 1, 5 and 19% (up to 0.65 eV), which closed under a fifth of that difference. A second search, twice as hard and from another seed, ended over 0.05 eV a cell above or below the first in 3 of 78 plain overlayers, and in 33 of 76 rebuilt layers. Those 33 differed by a median 3% of the mean reaction energy (0.04 eV), and four by over 10%. On the same structures and one k-point, VASP differed from our DFT code by a mean 0.7% in both 173 reaction energies (0.01 eV) and 100 removal energies (0.03 eV).", "lowest_structure_in_r²SCAN+rVV10": "The added atoms lie on the surface, and break none of its back bonds. Still whole: 0 of the 3 HCl.", "reaction_energies_eV (negative is downhill)": [{"reaction": "HCl(g) → HCl(surface, split or whole)", "mean_from_the_starting_surface": {"r²SCAN+rVV10": -2.46, "RPBE": -1.53, "rev-vdW-DF2": -2.11, "HSE06": -2.15}, "methods_on_its_sign": "they agree", "mean_from_2_to_3_in_the_cell": {"r²SCAN+rVV10": -2.35, "RPBE": -1.45, "rev-vdW-DF2": -2.03, "HSE06": -2.03}}], "taking_off_an_atom": {"about": "The energy to take one atom of the surface into the gas, alone or with ligands from within 5 Å. PET-MAD-S ranked up to 12 unlike atoms that have enough within that reach, mostly with only their own and the nearest others, and DFT relaxed what the easiest of those left behind. That had no further search, so each value is an upper bound on its reaction's energy in this cell. A lone atom was taken from a modified site. Bonds and moves are net changes, since a like atom can drop into the hole. Only these products were tried.", "from_this_surface": [{"leaves_as": "H₂O(g)", "its_unpaired_electrons_in_r²SCAN+rVV10": 0, "energy_eV": {"r²SCAN+rVV10": 3.83, "RPBE": 2.71, "rev-vdW-DF2": 3.37, "HSE06": 3.43}, "methods_on_the_sign": "they agree", "bonds_cut": {"Sn–O": 2, "O–H": 2}, "its_ligands": "It had none of its 2 ligands, and took 2 from other atoms.", "atoms_tried": 2, "largest_move_of_the_rest_Å": 0.3}]}, "the_modified_layer": {"about": "All in r²SCAN+rVV10, as means over each group. For the surface's own atoms, two numbers are the values before and after the modification. Bonds are judged by distance. A back bond joins two of the starting surface's atoms, other than H and terminal groups, and counts as broken once it's 25% longer or another atom has gone into it. ICOHP (more negative for a stronger covalent bond, and not a bond energy) and the bond order ICOBI come from our DFT code's own, still provisional projection, and compare only between bonds of the same elements. Bader's charges are left out where their basins are in doubt. Löwdin's depend on the projection, and show only trends.", "added_atoms": [{"atoms": "3 Cl, bonded to 1 Sn", "height_over_those_Å": 2.38, "Bader_charge_e": -0.61, "Löwdin_charge_e": -0.35, "Cl–Sn": {"length_Å": 2.398, "ICOHP_eV": -5.02, "ICOBI": 0.67}}, {"atoms": "3 H, bonded to 1 O", "height_over_those_Å": 0.61, "Bader_charge_e": 0.62, "Löwdin_charge_e": 0.41, "H–O": {"length_Å": 0.978, "ICOHP_eV": -9.04, "ICOBI": 0.75}}], "lowest_and_highest_added_atom_over_the_starting_top_Å": [0.63, 1.02], "mean_distance_to_the_nearest_like_added_atom_Å": {"H": 6.4, "Cl": 6.4}, "the_surface's_atoms": [{"atoms": "3 O, bonded to 1 H of the added atoms", "rise_Å": 0.02, "Bader_charge_e": [-1.22, -1.26], "change_of_Löwdin_charge_e": 0.1, "back_bonds_an_atom": {"before": 2.0, "kept": 2.0}, "kept_back_bonds": {"to": "Sn", "length_Å": [1.978, 2.101], "ICOHP_eV": [-6.07, -4.21], "ICOBI": [0.688, 0.449]}}, {"atoms": "3 Sn, bonded to 1 Cl of the added atoms", "rise_Å": 0.2, "Bader_charge_e": [2.53, 2.52], "change_of_Löwdin_charge_e": -0.13, "back_bonds_an_atom": {"before": 5.0, "kept": 5.0}, "kept_back_bonds": {"to": "O", "length_Å": [2.035, 2.091], "ICOHP_eV": [-5.0, -4.36], "ICOBI": [0.572, 0.472]}}], "broken_back_bonds_in_the_cell": 0}, "levels_eV": {"about": "The edges are the highest filled and lowest empty levels on the mesh, from the vacuum over the top face. The whole slab's are often states of its untreated back, so the upper half's take only levels with a third or more of their weight above about the starting slab's middle, and can jump by 1 eV or more as a level crosses that share. They are a thin slab's, which may be surface states, and aren't the bulk's ionisation energy or electron affinity.", "edges": {"r²SCAN+rVV10": {"before": {"whole_slab": [-7.85, -6.41], "upper_half": [-7.85, -6.41]}, "after": {"whole_slab": [-7.87, -6.35], "upper_half": [-8.07, -5.74]}}, "HSE06": {"before": {"whole_slab": [-8.66, -6.23], "upper_half": [-8.66, -6.23]}, "after": {"whole_slab": [-8.66, -6.15], "upper_half": [-8.9, -5.51]}}}, "rise_of_the_vacuum_level_over_the_held_atoms'_potential": {"r²SCAN+rVV10": 0.02, "RPBE": 0.1, "rev-vdW-DF2": 0.03, "HSE06": 0.0}}, "other_structures": {"others_that_r²SCAN+rVV10_relaxed_to_within_0.01_to_0.2_eV_a_cell": 1, "some_with_other_sites_or_bonds (which needn't be the next lowest)": [{"r²SCAN+rVV10_energy_above_this_one_eV_a_cell": 1.34, "added_atoms": "3 Cl bonded to 1 Sn; 3 H bonded to 1 O. Broken bonds of the surface's own: 1."}]}, "structure": {"about": "Relaxed in r²SCAN+rVV10, in Cartesian Å, and without its 102 deepest atoms.", "cell": [[11.709, 0.0, 0.0], [4.018, 10.997, 0.0], [0.0, 0.0, 32.0]], "added": ["Cl 9.92 2.54 15.90", "Cl 3.46 6.20 15.90", "Cl 8.70 9.87 15.90", "H 10.02 7.99 15.52", "H 11.24 0.66 15.52", "H 4.78 4.33 15.52"], "others": ["O 11.68 0.03 14.91", "O 5.22 3.70 14.91", "O 10.46 7.37 14.91", "O 2.64 1.81 14.82", "O 7.88 5.47 14.82", "O 13.12 9.14 14.82", "Sn 14.39 10.03 13.60", "Sn 1.36 0.92 13.60", "Sn 3.91 2.70 13.60", "Sn 6.60 4.59 13.60", "Sn 9.15 6.37 13.60", "Sn 11.84 8.25 13.60", "O 3.96 8.40 13.57", "O 10.43 4.73 13.57", "O 5.18 1.07 13.57", "O 12.94 6.49 13.57", "O 6.48 10.16 13.57", "O 7.70 2.83 13.57", "Sn 9.79 2.75 13.52", "Sn 3.32 6.41 13.52", "Sn 8.56 10.08 13.52", "O 11.87 2.61 13.45", "O 5.40 6.28 13.45", "O 10.65 9.94 13.45", "O 7.98 8.07 13.44", "O 2.73 4.41 13.44", "O 9.20 0.74 13.44", "Sn 12.43 4.55 13.28", "Sn 5.96 8.21 13.28", "Sn 7.19 0.88 13.28", "O 4.04 10.96 12.30", "O 5.26 3.63 12.30", "O 10.51 7.30 12.30", "O 7.91 5.44 12.20", "O 2.66 1.77 12.20", "O 13.15 9.10 12.20", "O 9.77 2.77 11.42", "O 3.30 6.43 11.42", "O 8.55 10.10 11.42", "O 12.40 4.59 11.31", "O 5.93 8.26 11.31", "O 7.16 0.93 11.31"]}, "run_times": ["r²SCAN+rVV10 relaxation of the starting surface in our DFT code, with other functionals' single points (144 atoms): 1,096 s on 16 vCPUs (AMD EPYC).", "r²SCAN+rVV10 relaxations of a gas in our DFT code, with other functionals' single points, 2 runs (2 to 3 atoms): 291 to 800 s each on 8 vCPUs (AMD EPYC).", "relaxations with the treatment undone, on the learned potential PET-MAD-S (1.6): 37 s on 16 vCPUs (AMD EPYC).", "HSE06 single points in our DFT code, from r²SCAN+rVV10's states, 2 runs (144 to 147 atoms): 2,772 to 2,986 s each on 32 vCPUs (AMD EPYC 9755, Intel Xeon).", "basin hopping on the learned potentials PET-MAD-XS and PET-MAD-S (1.6), 2 runs (150 atoms): 3,304 to 3,447 s each on 16 vCPUs (AMD EPYC).", "r²SCAN+rVV10 relaxations of a coverage's candidates in our DFT code, with other functionals' single points (150 atoms): 3,829 s on 16 vCPUs (Intel Xeon).", "relaxations with a learned potential, and not DFT (150 atoms): 1 s on one shared H100.", "r²SCAN+rVV10 relaxations of the surfaces that products leave behind, in our DFT code, with other functionals' single points (147 atoms): 2,527 s on 16 vCPUs (Intel Xeon)."]}